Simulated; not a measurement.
{"material": "TiPdGe on ZnTe(001)", "family": "metallic compounds on III–V and II–VI semiconductors", "design": {"semiconductor": "ZnTe", "face": "(001)", "contact": "TiPdGe"}, "name": "TiPdGe on ZnTe(001)", "semiconductor": "ZnTe", "semiconductor_face": "(001)", "contact": "TiPdGe", "contact_structure": "relaxed from COD 8102974", "contact_space_group": "P-62m", "spin": "none, so any magnetic order is left out", "terminating_element": null, "segregated_element": null, "method": "Periodic cells of alternating semiconductor and contact, each with two interfaces and its own orientation of the contact, which takes the strain. The learned potential PET-MAD chose each cell's endings and arrangement. Our DFT code then relaxed all but the semiconductor's middle in r²SCAN (PAW, 480 eV). A barrier joins r²SCAN's Fermi level to the bulk's HSE06 band edges through the electrostatic potential in that middle, with spin–orbit coupling in the valence edge. It and the interface energy are means of the cell's two interfaces. The interface energy is against the bulk semiconductor and the strained contact, whose strain energy is the learned potential's, at the chemical potentials given, and against the pure element for any added atoms. A relaxation has settled once its forces are under 0.12 eV/Å and the next step promises under 0.03 eV, or once they are under 0.35 eV/Å and two steps have gained under 0.03 eV.", "check_against_measurements": {"summary": "This method failed its comparison with measurements on such contacts. Against 47 published barriers of cleanly laid contacts on III–V crystals, nearly all pure metals and two on an antimony-covered face, it was 0.30 eV off (root mean square), and 0.19 eV too low on average. The difference between two contacts on one crystal was 0.22 eV off, which is worse than the 0.17 eV of predicting none, though the difference between two semiconductors under one metal did beat that. These compounds, the ordered alloys and interface energies are unchecked. So these values are this method's, and aren't known to be a real contact's.", "properties": {}}, "notes": ["with one cell, the barrier is that of the arrangement found, and another search could give a different one", "every interface is clean and at 0 K; the search lets the outer 3 to 4 Å of each crystal mix, which for a reactive metal can take up most or all of the contact, as that may be only 11 Å thick", "the search is short and can miss the lowest arrangement, and the barriers have no image lowering or band bending", "the k-mesh is shifted to leave out the zone's centre, so states at a band's very edge aren't sampled; a negative barrier means that the Fermi level lies in the band, and its size is rough", "VASP supplied the band edges' small steps from the k-mesh to the true extrema, and the spin–orbit shift", "the comparison with measurements above has no II–VI crystal; in a separate one, electron barriers on ZnS, ZnTe and CdTe were nearly 0.4 eV too low"], "caution": "Some of these results are doubtful; see the notes after them.", "electron_barrier_eV": 1.2, "hole_barrier_eV": 0.76, "hse06_band_gap_eV": 1.96, "interface_energy_J_per_m2": 0.96, "values_are": "means over the cells", "cells_without_a_result": 0, "barrier_standard_error_eV": 0.28, "barrier_standard_error_is": "from the difference between a cell's two interfaces", "chemical_potentials_against_the_elements_eV": {"Zn": -0.57, "Te": -0.57, "Ti": -0.71, "Pd": -0.71, "Ge": -0.71}, "cells": [{"contact_face": "(10-10)", "contact_strains_percent": [-2.7, -5.9], "area_angstrom2": 112.2, "formula": "Ge41Pd43Te54Ti45Zn48", "electron_barrier_eV": 1.2, "hole_barrier_eV": 0.76, "interface_energy_J_per_m2": 0.96, "rough_electron_barriers_at_the_semiconductors_upper_and_lower_faces_from_the_field_in_its_middle_eV": [1.48, 0.92], "k_mesh": [4, 2, 1], "largest_force_eV_per_angstrom": 0.031, "relaxation_settled": true, "thickest_mixed_layer_angstrom": 0.2, "contact_atoms": 129, "contact_atoms_over_3.6_angstrom_from_the_semiconductors": 99, "structure_from_the_learned_potential": {"lattice_angstrom": [[4.324, 8.647, 0.0], [-8.647, 8.647, 0.0], [2.603, -4.654, 43.933]], "species": ["Ti", "Ti", "Ti", "Ti", "Ti", "Ge", "Ge", "Ge", "Ge", "Ge", "Pd", "Pd", "Pd", "Pd", "Pd", "Pd", "Pd", "Ge", "Pd", "Pd", "Ti", "Pd", "Ge", "Ge", "Ti", "Ti", "Ti", "Ge", "Ti", "Te", "Te", "Te", "Te", "Te", "Te", "Zn", "Zn", "Zn", "Zn", "Zn", "Zn", "Te", "Te", "Te", "Te", "Te", "Te", "Zn", "Zn", "Zn", "Zn", "Zn", "Zn", "Te", "Te", "Te", "Te", "Te", "Te", "Zn", "Zn", "Zn", "Zn", "Zn", "Zn", "Te", "Te", "Te", "Te", "Te", "Te", "Zn", "Zn", "Zn", "Zn", "Zn", "Zn", "Te", "Te", "Te", "Te", "Te", "Te", "Zn", "Zn", "Zn", "Zn", "Zn", "Zn", "Te", "Te", "Te", "Te", "Te", "Te", "Zn", "Zn", "Zn", "Zn", "Zn", "Zn", "Te", "Te", "Te", "Te", "Te", "Te", "Zn", "Zn", "Zn", "Zn", "Zn", "Zn", "Te", "Te", "Te", "Te", "Te", "Te", "Zn", "Zn", "Zn", "Zn", "Zn", "Te", "Te", "Zn", "Te", "Te", "Te", "Pd", "Te", "Pd", "Pd", "Ge", "Ge", "Ti", "Ti", "Ti", "Ti", "Ti", "Ti", "Ti", "Ti", "Ti", "Ti", "Ge", "Ge", "Ge", "Ge", "Ge", "Pd", "Pd", "Pd", "Pd", "Pd", "Ti", "Ti", "Ti", "Ti", "Ti", "Pd", "Pd", "Pd", "Pd", "Pd", "Ge", "Ge", "Ge", "Ge", "Ge", "Pd", "Pd", "Pd", "Pd", "Pd", "Ge", "Ge", "Ge", "Ge", "Ge", "Ti", "Ti", "Ti", "Ti", "Ti", "Ti", "Ti", "Ti", "Ti", "Ti", "Ge", "Ge", "Ge", "Ge", "Ge", "Pd", "Pd", "Pd", "Pd", "Pd", "Ti", "Ti", "Ti", "Ti", "Ti", "Pd", "Pd", "Pd", "Pd", "Pd", "Ge", "Ge", "Ge", "Ge", "Ge", "Pd", "Pd", "Pd", "Pd", "Pd", "Ge", "Ge", "Ge", "Ge", "Ge", "Ti", "Ti", "Ti", "Ti", "Ti"], "cartesian_positions_angstrom": [[1.145, 11.483, -17.576], [-5.0, 9.596, -17.562], [-5.779, 13.123, -17.52], [1.957, 8.032, -17.476], [-4.117, 6.168, -17.394], [-3.524, 11.801, -17.089], [-4.401, 15.405, -17.015], [-2.669, 8.478, -17.057], [-0.952, 1.66, -16.967], [-1.811, 5.024, -16.906], [0.5, 5.746, -16.691], [-0.471, 9.477, -16.755], [-7.298, 10.887, -16.666], [-6.42, 7.338, -16.636], [-1.182, 12.187, -16.692], [-4.95, 11.022, -15.266], [2.64, 6.487, -15.194], [-1.354, 14.151, -15.17], [-4.173, 8.301, -15.182], [1.676, 10.202, -15.181], [-1.735, 6.915, -15.124], [-3.405, 4.426, -15.1], [0.594, 7.914, -15.089], [1.858, 4.123, -15.067], [-3.818, 13.537, -15.08], [4.087, 8.736, -15.016], [-2.241, 10.38, -14.989], [-6.46, 9.14, -14.942], [-0.622, 3.674, -14.931], [0.054, 11.081, -13.18], [-4.066, 6.572, -13.1], [-4.325, 15.398, -13.006], [-0.27, 5.808, -12.939], [-0.074, 1.952, -12.879], [-4.058, 11.572, -12.874], [2.05, 6.405, -11.606], [-6.335, 6.561, -11.531], [-6.417, 10.897, -11.526], [-1.953, 10.853, -11.436], [2.052, 10.744, -11.411], [-2.149, 6.386, -11.268], [-6.414, 8.706, -10.011], [2.086, 8.547, -9.994], [-2.132, 8.67, -9.97], [-2.097, 13.058, -9.957], [2.155, 4.346, -9.937], [-2.218, 4.226, -9.823], [4.316, 8.634, -8.496], [-4.303, 13.011, -8.432], [-4.3, 8.688, -8.405], [0.003, 4.291, -8.375], [0.003, 8.622, -8.377], [-0.025, 12.983, -8.304], [0.002, 2.115, -6.907], [-0.006, 6.465, -6.88], [-0.011, 10.786, -6.871], [-4.32, 6.53, -6.879], [-4.314, 10.846, -6.905], [-4.316, 15.158, -6.912], [-6.486, 6.486, -5.35], [-6.486, 10.809, -5.35], [2.162, 6.486, -5.35], [-2.162, 2.162, -5.35], [-2.162, 6.486, -5.35], [-2.162, 10.809, -5.35], [-6.486, 8.647, -3.822], [-6.486, 12.971, -3.822], [2.162, 8.647, -3.822], [-2.162, 4.324, -3.822], [-2.162, 8.647, -3.822], [-2.162, 12.971, -3.822], [-4.324, 4.324, -2.293], [-4.324, 8.647, -2.293], [-4.324, 12.971, -2.293], [4.324, 8.647, -2.293], [0.0, 4.324, -2.293], [0.0, 8.647, -2.293], [-4.324, 6.486, -0.764], [-4.324, 10.809, -0.764], [-4.324, 15.133, -0.764], [0.0, 2.162, -0.764], [0.0, 6.486, -0.764], [0.0, 10.809, -0.764], [-2.162, 2.162, 0.764], [-2.162, 6.486, 0.764], [-2.162, 10.809, 0.764], [-6.486, 6.486, 0.764], [-6.486, 10.809, 0.764], [2.162, 6.486, 0.764], [-2.162, 4.324, 2.293], [-2.162, 8.647, 2.293], [-2.162, 12.971, 2.293], [-6.486, 8.647, 2.293], [-6.486, 12.971, 2.293], [2.162, 8.647, 2.293], [4.324, 8.647, 3.822], [0.0, 4.324, 3.822], [0.0, 8.647, 3.822], [0.0, 12.971, 3.822], [-4.324, 8.647, 3.822], [-4.324, 12.971, 3.822], [0.0, 2.162, 5.35], [0.0, 6.486, 5.35], [0.0, 10.809, 5.35], [-4.324, 6.486, 5.35], [-4.324, 10.809, 5.35], [-4.324, 15.133, 5.35], [-6.485, 6.571, 6.986], [-6.464, 10.829, 6.915], [2.177, 6.293, 6.888], [2.161, 10.73, 6.782], [-2.178, 6.481, 6.801], [-2.182, 10.91, 6.898], [-2.227, 4.265, 8.244], [2.35, 8.586, 8.288], [-2.272, 8.652, 8.318], [-6.34, 12.888, 8.523], [-2.316, 13.019, 8.551], [-6.261, 8.752, 8.582], [0.059, 8.498, 9.415], [-0.028, 4.127, 9.593], [-4.33, 4.373, 9.738], [-8.539, 8.84, 9.907], [-3.956, 9.134, 10.416], [-0.073, 6.377, 10.899], [-0.312, 10.593, 11.012], [-3.173, 12.759, 11.347], [-0.437, 2.277, 11.538], [-3.6, 15.546, 11.589], [-4.046, 5.982, 11.929], [-2.619, 10.381, 12.347], [-5.825, 13.172, 12.505], [-1.82, 7.392, 12.661], [-2.911, 3.264, 12.664], [-4.996, 9.714, 12.747], [2.119, 8.235, 12.982], [-1.096, 12.646, 13.395], [0.712, 6.111, 13.435], [-0.095, 9.394, 13.46], [-6.131, 7.485, 13.492], [-7.155, 11.007, 13.528], [-4.884, 15.365, 14.18], [-1.45, 1.672, 14.286], [-4.091, 11.872, 14.271], [-2.394, 5.132, 14.405], [-3.287, 8.479, 14.461], [-7.966, 8.921, 14.831], [-2.728, 14.069, 14.828], [-0.17, 3.908, 14.819], [-1.882, 10.654, 14.918], [-0.998, 7.309, 15.015], [0.459, 11.468, 15.154], [2.169, 4.517, 15.194], [-4.729, 6.144, 15.265], [-5.658, 9.635, 15.294], [1.322, 7.987, 15.368], [0.832, 2.222, 16.832], [0.034, 5.686, 16.908], [-0.852, 9.163, 16.932], [-1.726, 12.547, 16.888], [-6.96, 7.364, 16.854], [3.644, 8.598, 16.873], [-1.536, 3.438, 16.83], [-2.446, 6.828, 16.935], [-3.314, 10.278, 16.902], [-4.125, 13.706, 16.826], [-5.363, 11.598, 16.835], [2.51, 6.397, 16.858], [1.597, 9.949, 16.869], [-3.62, 4.658, 16.936], [-4.515, 8.102, 16.916], [-5.589, 9.711, 18.528], [2.216, 4.5, 18.523], [1.346, 7.964, 18.486], [0.474, 11.411, 18.555], [-4.734, 6.226, 18.555], [-7.874, 8.99, 18.825], [-0.089, 3.798, 18.821], [-0.949, 7.261, 18.851], [-1.834, 10.718, 18.855], [-2.701, 14.156, 18.821], [-4.072, 11.937, 19.343], [-4.923, 15.397, 19.325], [-1.47, 1.57, 19.336], [-2.328, 5.029, 19.366], [-3.203, 8.484, 19.349], [-7.091, 11.079, 20.402], [0.701, 5.886, 20.406], [-0.177, 9.347, 20.419], [-1.047, 12.809, 20.426], [-6.236, 7.617, 20.412], [-4.856, 9.847, 20.925], [-5.706, 13.313, 20.918], [2.066, 8.119, 20.888], [1.194, 11.581, 20.938], [-3.99, 6.39, 20.941], [-2.555, 10.554, 21.242], [-3.41, 14.033, 21.226], [0.043, 0.172, 21.215], [-0.826, 3.623, 21.204], [-1.696, 7.112, 21.228], [-4.735, 11.729, 22.863], [3.043, 6.553, 22.857], [2.163, 9.981, 22.844], [-3.047, 4.785, 22.909], [-3.892, 8.27, 22.887], [-6.312, 9.446, 22.895], [1.464, 4.23, 22.854], [0.594, 7.69, 22.844], [-0.274, 11.151, 22.884], [-5.47, 5.994, 22.878], [-2.313, 12.477, 22.897], [-3.196, 15.957, 22.921], [0.28, 2.08, 22.862], [-0.617, 5.509, 22.837], [-1.455, 9.001, 22.913], [-2.54, 10.57, 24.556], [-3.388, 14.046, 24.563], [0.046, 0.263, 24.598], [-0.85, 3.558, 24.524], [-1.724, 7.055, 24.496], [-4.831, 9.887, 24.838], [-5.691, 13.328, 24.784], [2.059, 8.137, 24.807], [1.168, 11.511, 24.851], [-4.026, 6.393, 24.841], [-1.041, 12.81, 25.387], [-6.214, 7.688, 25.375], [-7.038, 11.126, 25.402], [0.682, 5.863, 25.171], [-0.169, 9.28, 25.408]]}, "structure_relaxed_in_r2scan": {"lattice_angstrom": [[4.324, 8.647, 0.0], [-8.647, 8.647, 0.0], [2.624, -4.648, 43.95]], "species": ["Ti", "Ti", "Ti", "Ti", "Ti", "Ge", "Ge", "Ge", "Ge", "Ge", "Pd", "Pd", "Pd", "Pd", "Pd", "Pd", "Pd", "Ge", "Pd", "Pd", "Ti", "Pd", "Ge", "Ge", "Ti", "Ti", "Ti", "Ge", "Ti", "Te", "Te", "Te", "Te", "Te", "Te", "Zn", "Zn", "Zn", "Zn", "Zn", "Zn", "Te", "Te", "Te", "Te", "Te", "Te", "Zn", "Zn", "Zn", "Zn", "Zn", "Zn", "Te", "Te", "Te", "Te", "Te", "Te", "Zn", "Zn", "Zn", "Zn", "Zn", "Zn", "Te", "Te", "Te", "Te", "Te", "Te", "Zn", "Zn", "Zn", "Zn", "Zn", "Zn", "Te", "Te", "Te", "Te", "Te", "Te", "Zn", "Zn", "Zn", "Zn", "Zn", "Zn", "Te", "Te", "Te", "Te", "Te", "Te", "Zn", "Zn", "Zn", "Zn", "Zn", "Zn", "Te", "Te", "Te", "Te", "Te", "Te", "Zn", "Zn", "Zn", "Zn", "Zn", "Zn", "Te", "Te", "Te", "Te", "Te", "Te", "Zn", "Zn", "Zn", "Zn", "Zn", "Te", "Te", "Zn", "Te", "Te", "Te", "Pd", "Te", "Pd", "Pd", "Ge", "Ge", "Ti", "Ti", "Ti", "Ti", "Ti", "Ti", "Ti", "Ti", "Ti", "Ti", "Ge", "Ge", "Ge", "Ge", "Ge", "Pd", "Pd", "Pd", "Pd", "Pd", "Ti", "Ti", "Ti", "Ti", "Ti", "Pd", "Pd", "Pd", "Pd", "Pd", "Ge", "Ge", "Ge", "Ge", "Ge", "Pd", "Pd", "Pd", "Pd", "Pd", "Ge", "Ge", "Ge", "Ge", "Ge", "Ti", "Ti", "Ti", "Ti", "Ti", "Ti", "Ti", "Ti", "Ti", "Ti", "Ge", "Ge", "Ge", "Ge", "Ge", "Pd", "Pd", "Pd", "Pd", "Pd", "Ti", "Ti", "Ti", "Ti", "Ti", "Pd", "Pd", "Pd", "Pd", "Pd", "Ge", "Ge", "Ge", "Ge", "Ge", "Pd", "Pd", "Pd", "Pd", "Pd", "Ge", "Ge", "Ge", "Ge", "Ge", "Ti", "Ti", "Ti", "Ti", "Ti"], "cartesian_positions_angstrom": [[1.125, 11.469, -17.534], [-5.008, 9.582, -17.558], [-5.789, 13.138, -17.512], [1.952, 8.041, -17.474], [-4.14, 6.148, -17.375], [-3.538, 11.806, -17.111], [-4.41, 15.426, -17.018], [-2.691, 8.486, -17.068], [-0.923, 1.662, -16.983], [-1.798, 5.025, -16.929], [0.5, 5.769, -16.668], [-0.466, 9.454, -16.747], [-7.282, 10.939, -16.661], [-6.427, 7.326, -16.625], [-1.203, 12.192, -16.635], [-4.944, 11.079, -15.251], [2.64, 6.499, -15.184], [-1.315, 14.157, -15.135], [-4.139, 8.299, -15.134], [1.703, 10.13, -15.213], [-1.751, 6.924, -15.14], [-3.387, 4.378, -15.117], [0.56, 7.889, -15.117], [1.793, 4.146, -15.057], [-3.778, 13.572, -15.15], [4.122, 8.74, -15.036], [-2.282, 10.336, -15.026], [-6.44, 9.172, -14.985], [-0.68, 3.617, -14.939], [0.133, 11.059, -13.183], [-4.163, 6.618, -13.017], [-4.3, 15.388, -13.036], [-0.334, 5.776, -12.941], [-0.05, 1.915, -12.88], [-4.038, 11.589, -12.871], [2.013, 6.416, -11.692], [-6.358, 6.562, -11.477], [-6.411, 10.9, -11.549], [-1.913, 10.844, -11.473], [2.097, 10.748, -11.39], [-2.192, 6.372, -11.245], [-6.426, 8.725, -9.987], [2.09, 8.528, -9.999], [-2.124, 8.674, -9.973], [-2.095, 13.029, -9.948], [2.154, 4.366, -9.971], [-2.214, 4.216, -9.789], [4.312, 8.634, -8.497], [-4.314, 13.003, -8.455], [-4.299, 8.694, -8.416], [0.024, 4.297, -8.386], [0.007, 8.618, -8.39], [-0.033, 12.976, -8.293], [0.002, 2.12, -6.9], [-0.003, 6.465, -6.872], [-0.012, 10.776, -6.857], [-4.318, 6.534, -6.872], [-4.317, 10.849, -6.898], [-4.316, 15.15, -6.911], [-6.486, 6.486, -5.35], [-6.486, 10.809, -5.35], [2.162, 6.486, -5.35], [-2.162, 2.162, -5.35], [-2.162, 6.486, -5.35], [-2.162, 10.809, -5.35], [-6.486, 8.647, -3.822], [-6.486, 12.971, -3.822], [2.162, 8.647, -3.822], [-2.162, 4.324, -3.822], [-2.162, 8.647, -3.822], [-2.162, 12.971, -3.822], [-4.324, 4.324, -2.293], [-4.324, 8.647, -2.293], [-4.324, 12.971, -2.293], [4.324, 8.647, -2.293], [0.0, 4.324, -2.293], [0.0, 8.647, -2.293], [-4.324, 6.486, -0.764], [-4.324, 10.809, -0.764], [-4.324, 15.133, -0.764], [0.0, 2.162, -0.764], [0.0, 6.486, -0.764], [0.0, 10.809, -0.764], [-2.162, 2.162, 0.764], [-2.162, 6.486, 0.764], [-2.162, 10.809, 0.764], [-6.486, 6.486, 0.764], [-6.486, 10.809, 0.764], [2.162, 6.486, 0.764], [-2.162, 4.324, 2.293], [-2.162, 8.647, 2.293], [-2.162, 12.971, 2.293], [-6.486, 8.647, 2.293], [-6.486, 12.971, 2.293], [2.162, 8.647, 2.293], [4.324, 8.647, 3.822], [0.0, 4.324, 3.822], [0.0, 8.647, 3.822], [0.0, 12.971, 3.822], [-4.324, 8.647, 3.822], [-4.324, 12.971, 3.822], [0.0, 2.162, 5.35], [0.0, 6.486, 5.35], [0.0, 10.809, 5.35], [-4.324, 6.486, 5.35], [-4.324, 10.809, 5.35], [-4.324, 15.133, 5.35], [-6.518, 6.61, 6.977], [-6.483, 10.787, 6.925], [2.169, 6.277, 6.89], [2.164, 10.721, 6.778], [-2.174, 6.45, 6.811], [-2.186, 10.925, 6.912], [-2.196, 4.244, 8.25], [2.345, 8.578, 8.265], [-2.29, 8.635, 8.326], [-6.322, 12.873, 8.501], [-2.333, 13.031, 8.537], [-6.276, 8.722, 8.517], [0.065, 8.543, 9.402], [0.012, 4.133, 9.622], [-4.338, 4.414, 9.683], [-8.506, 8.838, 9.848], [-3.17, 8.777, 10.84], [-0.036, 6.404, 10.907], [-0.271, 10.66, 11.062], [-3.112, 12.824, 11.319], [-0.402, 2.227, 11.513], [-3.602, 15.56, 11.593], [-4.086, 5.999, 11.868], [-2.542, 10.55, 12.475], [-5.79, 13.211, 12.631], [-1.807, 7.359, 12.648], [-2.81, 3.223, 12.748], [-4.939, 9.758, 12.807], [2.086, 8.211, 12.989], [-1.014, 12.679, 13.431], [0.7, 6.09, 13.456], [-0.09, 9.39, 13.499], [-6.082, 7.513, 13.448], [-7.141, 11.005, 13.514], [-4.897, 15.402, 14.232], [-1.438, 1.598, 14.338], [-4.061, 11.903, 14.385], [-2.412, 5.208, 14.413], [-3.279, 8.506, 14.508], [-7.925, 8.916, 14.8], [-2.707, 14.091, 14.845], [-0.189, 3.906, 14.796], [-1.842, 10.678, 14.984], [-0.987, 7.328, 15.029], [0.475, 11.504, 15.194], [2.136, 4.517, 15.274], [-4.706, 6.19, 15.227], [-5.663, 9.66, 15.312], [1.325, 7.976, 15.39], [0.83, 2.223, 16.858], [0.043, 5.702, 16.917], [-0.832, 9.169, 16.965], [-1.723, 12.557, 16.936], [-6.958, 7.351, 16.89], [3.667, 8.592, 16.846], [-1.54, 3.466, 16.836], [-2.433, 6.83, 16.956], [-3.296, 10.238, 16.941], [-4.117, 13.68, 16.848], [-5.355, 11.58, 16.856], [2.523, 6.412, 16.89], [1.623, 9.952, 16.867], [-3.634, 4.694, 16.949], [-4.528, 8.095, 16.918], [-5.595, 9.71, 18.541], [2.205, 4.504, 18.519], [1.339, 7.996, 18.5], [0.483, 11.434, 18.557], [-4.734, 6.253, 18.586], [-7.882, 8.989, 18.83], [-0.099, 3.804, 18.834], [-0.948, 7.265, 18.881], [-1.82, 10.721, 18.891], [-2.699, 14.164, 18.856], [-4.071, 11.939, 19.345], [-4.929, 15.388, 19.326], [-1.478, 1.565, 19.319], [-2.342, 5.03, 19.368], [-3.206, 8.49, 19.362], [-7.09, 11.078, 20.422], [0.696, 5.882, 20.425], [-0.177, 9.342, 20.458], [-1.048, 12.809, 20.472], [-6.246, 7.626, 20.455], [-4.849, 9.857, 20.94], [-5.708, 13.313, 20.922], [2.069, 8.116, 20.902], [1.197, 11.576, 20.945], [-3.989, 6.402, 20.964], [-2.554, 10.572, 21.279], [-3.414, 14.045, 21.259], [0.041, 0.193, 21.226], [-0.829, 3.628, 21.222], [-1.701, 7.133, 21.264], [-4.722, 11.742, 22.882], [3.027, 6.548, 22.885], [2.157, 9.969, 22.865], [-3.057, 4.784, 22.919], [-3.869, 8.29, 22.915], [-6.301, 9.423, 22.912], [1.471, 4.206, 22.872], [0.609, 7.647, 22.87], [-0.261, 11.148, 22.903], [-5.475, 6.035, 22.904], [-2.291, 12.502, 22.924], [-3.228, 15.97, 22.941], [0.289, 2.073, 22.854], [-0.622, 5.491, 22.851], [-1.43, 9.006, 22.945], [-2.542, 10.593, 24.566], [-3.386, 14.066, 24.589], [0.032, 0.309, 24.616], [-0.85, 3.536, 24.523], [-1.721, 7.052, 24.492], [-4.829, 9.899, 24.874], [-5.685, 13.33, 24.808], [2.063, 8.124, 24.858], [1.167, 11.509, 24.886], [-4.014, 6.404, 24.869], [-1.029, 12.825, 25.402], [-6.216, 7.698, 25.359], [-7.052, 11.127, 25.391], [0.682, 5.852, 25.205], [-0.166, 9.281, 25.401]]}}], "notes_on_the_results": {"notes": ["in cell 1 the two interfaces together are rich in the semiconductor's anions, as the search could choose among a face's endings and add atoms; a real contact with fewer to draw on could have another barrier", "the chemical potentials given are in the middle of the range that the two crystals allow; the search could add or remove atoms at those, as if from a reservoir, and the interface energy includes what that gained; had the two crystals been their only source, with pure elements left over, the same cells would give about 1.5 J/m², or less if those elements reacted in turn", "the calculated gap is 0.2 to 0.4 eV narrower than the measured one"]}, "run_times": ["structure search with the learned potential PET-MAD (231 atoms): 777 s on 16 vCPUs (AMD EPYC).", "r²SCAN relaxation in our DFT code (231 atoms): 475 s on 60 vCPUs (AMD EPYC).", "r²SCAN single point in our DFT code (231 atoms): 997 s on 60 vCPUs (AMD EPYC)."]}